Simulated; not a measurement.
{"series": "About 7.5 foreign atoms per nm² between two crystals of WSi2(110)", "what_changes": "their element", "about": "These values are gathered from the members' own records, and the series may have further members that aren't given here. A pair of members is compared in the methods that have both. The methods disagree on it if two put it in opposite orders, each by more than any stated margin, and it's otherwise too close to tell if one is within that margin. Signs are counted likewise. A percentage is null where the mean size is within the margin. Agreement between methods doesn't show that they're right.", "quantities": [{"quantity": "the specific resistance at 300 K, in fΩ m²", "methods_and_checks": ["Landauer transmission at zero bias between perfect leads, by plane-wave DFT, with every method on one structure. The value is 1/G − (1/G₁ + 1/G₂)/2, where G₁ and G₂ are the ballistic conductances of the two leads alone. A join with foreign atoms is in the lowest form that was found with the conductors' faces free to rearrange, and not as a process would leave it. Leads of one conductor are aligned or twinned, so their clean join has no ordinary grain boundary and little or no resistance, whereas two conductors' has its own. Its values can differ twofold between nearly tied forms, or between repeats. This method missed its lab check. On sharp joins of 27 pairs of elemental metals, the main method differed from the resistances measured in cold, mostly sputtered multilayers by a factor of 1.8 on average, with 16 too high, and several off by over threefold. A magnet counted by a quarter of the sum of its two spins' resistances. Without the 4 pairs that mix most in those samples the mean factor was 1.6. Where two pairs' measurements differ by over 75%, it ordered them rightly 83% of the time. Through a layer of h-BN it was many orders of magnitude under the one measurement, whose transferred sheet may not have been in clean contact. We found no usable measurement for a conducting liner, a residue or a compound's join."], "members": [{"member": "C", "note": "It has 7.1 per nm². From the bottom up, the repeat's layers of atoms around the C are 8 Si + 4 W / 8 Si + 4 W / 6 Si + 3 C + 3 W (over 0.7 Å) / 2 C / 8 Si + 4 W / 8 Si + 4 W, with 2.3, 2.2, 0.8, 1.6 and 2.3 Å between their mean heights. Those foreign atoms have 4 bonds to each other. The plane there that the fewest bonds between the leads' atoms cross has 74% as many as in the lower crystal, counting a bond as fading from 2.69 to 3.0 Å. In r²SCAN, PBEsol, LAK and PBEsol+SOC: a crystal has few channels. Other forms, in r²SCAN: 6.32 (0.03 J/m² higher) and 7.11 (0.04 J/m² higher).", "r²SCAN": 6.69, "PBEsol": 6.06, "LAK": 7.27, "PBEsol+SOC": 5.94}, {"member": "Cl", "note": "It has 7.1 per nm². From the bottom up, the repeat's layers of atoms around the Cl are 8 Si + 4 W / 5 Cl / 8 Si + 4 W, with 2.5 and 2.5 Å between their mean heights. One plane there is crossed by no bond of under 3.0 Å between the leads' atoms. In r²SCAN, PBEsol, LAK and PBEsol+SOC: a crystal has few channels. Other forms, in r²SCAN: 94.7 (0.01 J/m² higher) and 16.1 (0.06 J/m² higher).", "r²SCAN": 12.3, "PBEsol": 9.61, "LAK": 14.4, "PBEsol+SOC": 11.8}, {"member": "F", "note": "It has 7.1 per nm². The given form has 6 fewer of the conductor's atoms than two perfect faces. That takes diffusion, so a real interface needn't reach it. From the bottom up, the repeat's layers of atoms around the F are 8 Si + 4 W / 6 Si + 3 F + 3 W / 6 Si + 3 W + 2 F / 8 Si + 4 W, with 2.3, 2.2 and 2.2 Å between their mean heights. The plane there that the fewest bonds between the leads' atoms cross has 67% as many as in the lower crystal, counting a bond as fading from 2.69 to 3.0 Å. In r²SCAN, PBEsol, LAK and PBEsol+SOC: a crystal has few channels. Other forms, in r²SCAN: 14 (0.04 J/m² higher) and 18.6 (0.08 J/m² higher).", "r²SCAN": 10.1, "PBEsol": 9.8, "LAK": 10.1, "PBEsol+SOC": 10.7}, {"member": "N", "note": "It has 7.1 per nm². From the bottom up, the repeat's layers of atoms around the N are 8 Si + 4 W / 8 Si + 4 W / 2 N / 7 Si + 3 N + 3 W (over 1.5 Å) / 7 Si + 4 W / 8 Si + 4 W, with 2.3, 1.3, 1.2, 2.1 and 2.3 Å between their mean heights. The plane there that the fewest bonds between the leads' atoms cross has 65% as many as in the lower crystal, counting a bond as fading from 2.69 to 3.0 Å. In r²SCAN, PBEsol, LAK and PBEsol+SOC: a crystal has few channels. ", "r²SCAN": 13.0, "PBEsol": 11.8, "LAK": 13.4, "PBEsol+SOC": 11.4}, {"member": "O", "note": "It has 7.1 per nm². From the bottom up, the repeat's layers of atoms around the O are 8 Si + 4 W / 8 Si + 4 W / 6 Si + 5 O + 3 W (over 1.0 Å) / 8 Si + 4 W, with 2.3, 2.4 and 2.5 Å between their mean heights. The plane there that the fewest bonds between the leads' atoms cross has 44% as many as in the lower crystal, counting a bond as fading from 2.69 to 3.0 Å. In r²SCAN, PBEsol, LAK and PBEsol+SOC: a crystal has few channels. In PBEsol+SOC: the sum over k-points may be over 5% off. Other forms, in r²SCAN: 19.9 (0.11 J/m² higher) and 15.1 (0.11 J/m² higher).", "r²SCAN": 12.0, "PBEsol": 11.5, "LAK": 12.1, "PBEsol+SOC": 11.1}], "agreement": {"margin": 0.02, "all methods": {"on_each_member's_sign": {"agree": 5, "disagree": 0}, "on_each_pair's_order": {"agree": 7, "disagree": 3}}, "PBEsol against r²SCAN": {"on_each_member's_sign": {"agree": 5, "disagree": 0}, "on_each_pair's_order": {"agree": 8, "disagree": 2}, "mean_difference": -1.06, "mean_absolute_difference_as_percent_of_the_mean_size": 9.8, "mean_absolute_difference_in_changes_between_members_as_percent_of_their_mean_size": 37.0}, "LAK against r²SCAN": {"on_each_member's_sign": {"agree": 5, "disagree": 0}, "on_each_pair's_order": {"agree": 9, "disagree": 1}, "mean_difference": 0.636, "mean_absolute_difference_as_percent_of_the_mean_size": 5.9, "mean_absolute_difference_in_changes_between_members_as_percent_of_their_mean_size": 31.6}, "PBEsol+SOC against r²SCAN": {"on_each_member's_sign": {"agree": 5, "disagree": 0}, "on_each_pair's_order": {"agree": 9, "disagree": 1}, "mean_difference": -0.63, "mean_absolute_difference_as_percent_of_the_mean_size": 8.0, "mean_absolute_difference_in_changes_between_members_as_percent_of_their_mean_size": 32.4}}}, {"quantity": "the least work of separation that was found, with the foreign atoms free to take either face, in J/m²", "methods_and_checks": ["Plane-wave DFT, at 0 K, with the other methods as single points. A join with foreign atoms is in the lowest form that was found with the conductors' faces free to rearrange, and not as a process would leave it. Leads of one conductor are aligned or twinned, so their clean join has no ordinary grain boundary and little or no resistance, whereas two conductors' has its own. Its values can differ twofold between nearly tied forms, or between repeats. The work of separation is the least that was found for a cut at the join, with the foreign atoms free to take any place on either face, so a fast crack may need more. The leads' atoms only relax after each such move, though that can rebuild a face. None comes from or goes to the bulk on parting, so the faces keep any vacancies of the join. Works of adhesion missed our lab check, on 12 similar pairs, nearly all with Cu. Clean cells at 0 K differed from the measurements, most of which were made hot, by 99% of their size on average (10 too high)."], "members": [{"member": "C", "note": "It has 7.1 per nm². From the bottom up, the repeat's layers of atoms around the C are 8 Si + 4 W / 8 Si + 4 W / 6 Si + 3 C + 3 W (over 0.7 Å) / 2 C / 8 Si + 4 W / 8 Si + 4 W, with 2.3, 2.2, 0.8, 1.6 and 2.3 Å between their mean heights. Those foreign atoms have 4 bonds to each other. The plane there that the fewest bonds between the leads' atoms cross has 74% as many as in the lower crystal, counting a bond as fading from 2.69 to 3.0 Å. On parting, 1 Si of the leads moved by over 1 Å (up to 2.2), and the work includes whatever that rebuilding gains.", "r²SCAN": 3.38, "PBEsol": 3.77, "RPBE": 2.86}, {"member": "Cl", "note": "It has 7.1 per nm². From the bottom up, the repeat's layers of atoms around the Cl are 8 Si + 4 W / 5 Cl / 8 Si + 4 W, with 2.5 and 2.5 Å between their mean heights. One plane there is crossed by no bond of under 3.0 Å between the leads' atoms. A small or negative work, as in RPBE, is unsure, since these methods have no long-range dispersion and only r²SCAN relaxed the gap.", "r²SCAN": 0.4, "PBEsol": 0.49, "RPBE": 0.0}, {"member": "F", "note": "It has 7.1 per nm². The given form has 6 fewer of the conductor's atoms than two perfect faces. That takes diffusion, so a real interface needn't reach it. From the bottom up, the repeat's layers of atoms around the F are 8 Si + 4 W / 6 Si + 3 F + 3 W / 6 Si + 3 W + 2 F / 8 Si + 4 W, with 2.3, 2.2 and 2.2 Å between their mean heights. The plane there that the fewest bonds between the leads' atoms cross has 67% as many as in the lower crystal, counting a bond as fading from 2.69 to 3.0 Å. On parting, 3 Si of the leads moved by over 1 Å (up to 2.6), and the work includes whatever that rebuilding gains.", "r²SCAN": 2.2, "PBEsol": 2.39, "RPBE": 1.5}, {"member": "N", "note": "It has 7.1 per nm². From the bottom up, the repeat's layers of atoms around the N are 8 Si + 4 W / 8 Si + 4 W / 2 N / 7 Si + 3 N + 3 W (over 1.5 Å) / 7 Si + 4 W / 8 Si + 4 W, with 2.3, 1.3, 1.2, 2.1 and 2.3 Å between their mean heights. The plane there that the fewest bonds between the leads' atoms cross has 65% as many as in the lower crystal, counting a bond as fading from 2.69 to 3.0 Å.", "r²SCAN": 3.0, "PBEsol": 3.33, "RPBE": 2.4}, {"member": "O", "note": "It has 7.1 per nm². From the bottom up, the repeat's layers of atoms around the O are 8 Si + 4 W / 8 Si + 4 W / 6 Si + 5 O + 3 W (over 1.0 Å) / 8 Si + 4 W, with 2.3, 2.4 and 2.5 Å between their mean heights. The plane there that the fewest bonds between the leads' atoms cross has 44% as many as in the lower crystal, counting a bond as fading from 2.69 to 3.0 Å.", "r²SCAN": 2.12, "PBEsol": 2.39, "RPBE": 1.55}], "agreement": {"margin": 0.05, "all methods": {"on_each_member's_sign": {"agree": 4, "disagree": 0, "too_close_to_tell": 1}, "on_each_pair's_order": {"agree": 9, "disagree": 0, "too_close_to_tell": 1}}, "PBEsol against r²SCAN": {"on_each_member's_sign": {"agree": 5, "disagree": 0}, "on_each_pair's_order": {"agree": 9, "disagree": 0, "too_close_to_tell": 1}, "mean_difference": 0.254, "mean_absolute_difference_as_percent_of_the_mean_size": 11.4, "mean_absolute_difference_in_changes_between_members_as_percent_of_their_mean_size": 10.8}, "RPBE against r²SCAN": {"on_each_member's_sign": {"agree": 4, "disagree": 0, "too_close_to_tell": 1}, "on_each_pair's_order": {"agree": 9, "disagree": 0, "too_close_to_tell": 1}, "mean_difference": -0.558, "mean_absolute_difference_as_percent_of_the_mean_size": 25.1, "mean_absolute_difference_in_changes_between_members_as_percent_of_their_mean_size": 9.9}}}]}